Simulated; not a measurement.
{"formula": "Ca5Rh2", "space_group": "C2/m", "property": "plasma frequency and Fermi velocity", "method": {"name": "r²SCAN", "program": "The DFT code and BoltzTraP2 26.3.1", "known_error": "In our tests on 28 metals, its plasma frequencies missed the measured ones by 13% in the median and were mostly too high, most of all in the magnets Fe and FeSn, at 1.7 and 2.6 times the measured."}, "notes": ["BoltzTraP2 interpolated the bands from 3232 irreducible k-points. The sums over the Fermi surface are at 300 K, without spin–orbit coupling. The plasma frequency is Drude's, unscreened. All electrons are taken to have one mean free path λ, which isn't calculated. Correlations that make electrons heavier are left out."], "values": {"plasma_frequency_eV": 3.35, "rms_fermi_velocity_1e5_m_per_s": 4.5, "resistivity_times_mean_free_path_1e-16_ohm_m2": 21.1, "lowest_plasma_frequency_eV": 2.66, "highest_plasma_frequency_eV": 4.04, "resistivity_times_mean_free_path_along_best_axis_1e-16_ohm_m2": 15.5, "resistivity_times_mean_free_path_along_worst_axis_1e-16_ohm_m2": 30.0}, "structure": {"cell": {"a": 10.158, "b": 6.323, "c": 12.883, "beta": 103.53}, "sites": [["Ca", "4i", 0.0373, 0, 0.1416], ["Ca", "4i", 0.0815, 0, 0.6385], ["Ca", "4i", 0.299, 0, 0.4017], ["Ca", "4i", 0.3148, 0, 0.9901], ["Ca", "4i", 0.425, 0, 0.739], ["Rh", "8j", 0.196, 0.2817, 0.8021]], "relaxed_in": "r²SCAN", "starting_structure": "a calculated one from the Open Quantum Materials Database"}, "ground_state": {"method": "r²SCAN", "program": "dft", "energy_above_hull_meV_per_atom": 46, "magnetic_order": "none"}, "notes_on_the_results": {"notes": ["The plasma frequency is 4.04 eV along b, 3.20 at 4° from a and 2.66 at 4° from the normal to the ab plane, with a root mean square of 3.35. On their own k-mesh, these sums have 0.61 states per eV and atom at the Fermi level.", "The resistivity times λ is 15.5 × 10⁻¹⁶ Ω m² along b, 22.7 at 2° from the normal to the bc plane and 30.0 at 2° from c, with a harmonic mean of 21.1.", "The remaining notes are on the crystal's structure and ground state.", "The crystal lies 46 meV per atom above another structure of this formula, one from Alexandria in space group C2/c."]}, "run_times": {"this_property": ["r²SCAN single point with band energies, 11 runs (14 atoms, 128 k-points): from 29 s (bands at 57 k-points) to 2.1 min (bands at 320 k-points) on 16 vCPUs, summing to 14 min.", "BoltzTraP2, band interpolation and Boltzmann transport, 4 runs (14 atoms): from 3 s (8 bands, 57 irreducible k-points) to 10 s (9 bands, 1,145 irreducible k-points) on 4 vCPUs (AMD EPYC), summing to 21 s.", "BoltzTraP2, band interpolation and Boltzmann transport (14 atoms, 9 bands, 3,232 irreducible k-points): 22 s on 32 vCPUs (AMD EPYC).", "Together these used 3.8 vCPU-hours."]}}